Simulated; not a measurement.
{"formula": "NaYbMnO3", "space_group": "Cmcm", "property": "band gap", "method": {"name": "HSE06, without phonons or spin–orbit coupling", "program": "dft", "known_error": "In our tests on 44 magnetic insulators of 3d metals, HSE06 missed the measured gap, mostly an edge of absorption, by 0.7 eV on average, and was usually too wide."}, "notes": ["Whether the gap is direct is judged in the zone of the magnetic cell, which is twice as large as the crystal's primitive cell and folds its bands.", "Excitations within a partly filled d shell can absorb light far below this gap.", "Spin–orbit coupling, which is left out, splits a partly filled f shell, and may change this gap markedly.", "The remaining notes are on the crystal's structure and ground state.", "r²SCAN binds trivalent Yb too weakly, by about 0.6 eV for each Yb atom beyond its usual error, and divalent YbCl₂ by 0.4, in our tests against measurement. It also puts Yb's filled 4f levels too high, which narrows the gap of a compound of divalent Yb or closes it.", "r²SCAN+U can choose the wrong magnetic order, or give one to a crystal that really has none."], "caution": "The crystal's structure or ground state is in some doubt; see the notes after the results.", "structure": {"cell": {"a": 3.437, "b": 12.895, "c": 8.8}, "sites": [["Na", "4c", 0, 0.3522, 0.25], ["Yb", "4a", 0, 0, 0], ["Mn", "4c", 0, 0.6036, 0.25], ["O", "4c", 0, 0.9892, 0.25], ["O", "8f", 0, 0.3909, 0.5316]], "relaxed_in": "r²SCAN+U (U = 1.7 eV on Mn)", "starting_structure": "a calculated one from the Open Quantum Materials Database"}, "values": {"band_gap_eV": 2.6, "gap_type": "indirect", "least_direct_gap_eV": 2.76, "band_gap_with_spin_orbit_eV": null, "sizes_of_the_largest_moments_within_atomic_spheres_μB": {"Mn": 3.74, "Yb": 0.97}}, "ground_state": {"method": "r²SCAN+U", "program": "dft", "energy_above_hull_meV_per_atom": 231, "band_gap_eV": 0.79, "band_gap_with_spin_orbit_eV": 0.73, "magnetic_order": "antiferromagnetic"}, "notes_on_the_results": {"notes": ["HSE06 with spin–orbit coupling isn't set up here for magnets. The change that the coupling makes in r²SCAN+U would leave a gap of 2.54 eV, but what it does to this partly filled shell there needn't hold in HSE06.", "The remaining notes are on the crystal's structure and ground state.", "The crystal's relaxation moved far from the starting structure.", "In its magnetic order, a distortion strains the crystal by up to 0.3%, which is averaged out in the structure that is given."]}, "run_times": {"this_property": ["HSE06 single point with band energies (24 atoms, 20 k-points, bands at 8 k-points, spin-polarised): 33 min on 16 vCPUs (Intel Xeon)."]}}